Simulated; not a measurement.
{"formula": "KLiUTe3", "space_group": "Cmcm", "property": "band gap", "method": {"name": "HSE06, without phonons or spin–orbit coupling", "program": "dft", "known_error": "We have no test on such magnets, and in our tests on four magnetic dioxides of actinides HSE06 missed the measured gap by 0.3 eV on average."}, "notes": ["Whether the gap is direct is judged in the zone of the magnetic cell, which is twice as large as the crystal's primitive cell and folds its bands.", "Spin–orbit coupling, which is left out, splits a partly filled f shell, and may change this gap markedly.", "The remaining notes are on the crystal's structure and ground state.", "A partly filled 5f shell has several states in r²SCAN, and a calculation can end in one that is up to 0.1 eV per atom above the lowest, with another gap and another ranking of the magnetic orders.", "The ground state's moments on uranium are the spins alone, without the orbital moments that spin–orbit coupling brings. The real moments on uranium, and their order, may be quite different, or they may vanish.", "r²SCAN+rVV10 can choose the wrong magnetic order, or give one to a crystal that really has none."], "caution": "The crystal's structure or ground state is in some doubt; see the notes after the results.", "values": {"band_gap_eV": 1.73, "gap_type": "indirect", "least_direct_gap_eV": 1.81, "band_gap_with_spin_orbit_eV": null}, "structure": {"cell": {"a": 4.51, "b": 14.922, "c": 11.671}, "sites": [["K", "4c", 0, 0.2528, 0.25], ["Li", "4c", 0, 0.5351, 0.25], ["U", "4a", 0, 0, 0], ["Te", "4c", 0, 0.9336, 0.25], ["Te", "8f", 0, 0.3666, 0.5531]], "relaxed_in": "r²SCAN+rVV10", "starting_structure": "a calculated one from the Open Quantum Materials Database"}, "ground_state": {"method": "r²SCAN+rVV10", "program": "dft", "energy_above_hull_meV_per_atom": 11, "band_gap_eV": 0.61, "band_gap_with_spin_orbit_eV": 0.5, "magnetic_order": "antiferromagnetic"}, "notes_on_the_results": {"notes": ["HSE06 with spin–orbit coupling isn't set up here for magnets. The change that the coupling makes in r²SCAN+rVV10 would leave a gap of 1.63 eV, but what it does to this partly filled shell there needn't hold in HSE06.", "The remaining notes are on the crystal's structure and ground state.", "The ground state's band edges weren't searched for again with spin–orbit coupling, so its gap with that may be too wide."]}, "run_times": {"this_property": ["HSE06 single point with band energies, 2 runs (24 atoms, 12 k-points, bands at 7 k-points, spin-polarised): 24 to 44 min each on 32 vCPUs (Intel Xeon).", "PBEsol+U single point, 2 runs (24 atoms, 4 k-points, spin-polarised): 32 s to 6.4 min each on 4 vCPUs (Intel Xeon).", "PBEsol+U search for the lowest filling of the orbitals (24 atoms, 4 k-points, spin-polarised, light settings): 9.1 min on 4 vCPUs (Intel Xeon).", "Together these used 37 vCPU-hours."]}}